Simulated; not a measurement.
{"film": "amorphous In–Ti oxide (In:Ti = 5:1)", "defect": "one added H", "series": "Added H atoms in amorphous In–Ti oxide (In:Ti = 5:1), from site to site", "method": "Plane-wave PAW DFT in our DFT code, at the one k-point (¼, ¼, ¼) and at the film's own fixed lattice. r²SCAN found the structures, with the middle of a smooth cutoff at 330 eV in the searches and then at 540 eV. HSE06, DD-PBE0 and HISS are single points at those structures, at 510 eV. DD-PBE0 has 1/ε∞ = 0.24 of exact exchange, by the film's calculated ε∞, and HISS is a double range-separated hybrid. An even number of electrons was relaxed without spin, and then tested for a lower magnetic state in r²SCAN, but in the hybrids' single points only at saddles with a narrow gap, and where Ti has about a fifth or more of r²SCAN's highest filled level. \"HSE06, relaxed\" is no single point, but has each structure converged again in HSE06. At each charge DFT relaxed starting structures about the site, and for a full shell that stayed there a learned potential proposed more. The lowest form at the site was taken, which needn't be the lowest in the cell. Where hops were searched, it then settled, step by step, into any lower minimum that it reaches with its electrons kept, either over less than 0.2 eV or, if that minimum is no hop away, by a way no higher than its lowest hop. Values are for the settled form unless they say otherwise. No search was made for single electrons on one or two Ti ions, which r²SCAN may not hold. H was searched throughout one sphere, of radius 3.5 Å about an O, so its forms lie at different places. At +1 it's a hydroxyl. At −1 it was searched as H⁻ on metal, and separately as a hydroxyl beside two electrons that metals trap within 4.2 Å of the H, and a level takes the lower of those in each method unless it says otherwise. That second search mostly began by drawing two metals together as the O between them made way, or by making room for a lone pair on any Sn, Sb or Ge. It had no learned potential, hops or settling, so how fast its form arises is unknown, and charge 0 wasn't started from it. A hop moves an O or H by over 1.5 Å to another site, or changes what an H is bonded to. It keeps any trapped electrons at every minimum and saddle on its way, and in r²SCAN has a barrier back of at least 0.15 eV. Its barrier is r²SCAN's highest saddle over the start, with no zero-point energy or correction for images. Where it has several, those within 0.1 eV of that one were tested too, and some lower ones, as where its prefactor is large. Its rate adds the waiting time over any of them that lengthens the wait by a quarter or more in some method. An untested one may still be the slowest. A rate is along that one way, and counts no time in any minimum but the start. A hop's end may fall further. A single hop may be undone, so these aren't the activation energies of diffusion. Climbing-image nudged elastic bands (NEBs) ran towards the likeliest neighbouring minima. A saddle was sought at each hump, and any that converged was relaxed down both sides, until saddles, or NEBs with no hump, joined the two ends, or a few rounds had run. The lowest hops found are given, with each sort of end in turn. Rates are from harmonic transition-state theory with quantum modes and no thermal expansion, times Skodje and Truhlar's tunnelling factor for a parabolic barrier. A prefactor is one saddle's rate divided by exp(−barrier/kT), so it includes the zero-point energy, which the barrier leaves out. Every method's rate has r²SCAN's prefactor, in which any other mode within 15 cm⁻¹ of zero counts as 15. The modes are the whole cell's, at the lower cutoff. Structures and charges are r²SCAN's. A metal counts as bonded to O and to H within 2.65 and 2.45 Å for In and 2.55 and 2.3 Å for Ti. A bond to O is broken or made if it passes that by 0.15 Å on both sides. Coordinates are in Å from the O, the vacant site, the H or the middle of two H.", "film's_making": "The film is modelled by 6 cubic and periodic cells of 155 atoms, with no surface and no hydrogen of their own. They're fully oxidised (In at +3, Ti at +4), so no cation dopes them, and they have no carriers. A learned potential cooled each from a melt, at 30 K/ps from 1,900 to 700 K, at no pressure. Its cations began mixed at random, and cells so small can't show whether they would separate. 1 more of this film's cells was dropped for beginning to crystallise. r²SCAN relaxed the cells to zero pressure, though a cube keeps a shear stress, mostly of 1 to 2 GPa, and aged them: it put a vacancy (neutral, and +2) or a proton at each O, or a hydride beside each metal atom, relaxed, undid that and relaxed again, and kept forms that were over 0.04 eV lower with no O–O or metal–metal bond. A wider search can still find lower ones. A sputtered or ALD film isn't made so, and its structure may differ.", "known_errors": "A random sample of defects was repeated, across some tens of amorphous oxides of In or Sn with various other cations. At the same structures, 55 r²SCAN barriers differed in VASP by 0.04 eV (root mean square; 5% of their mean). Against the RPA at the same structures, 227 barriers differed by 14% of their mean in r²SCAN, 8% in HSE06, 7% in DD-PBE0 and 18% in HISS (root mean squares). On average r²SCAN's were 7% lower, and HISS's 7% higher. The following tests are of the same methods in amorphous In–Ga–Zn oxides, and not in this film. At 34 sites r²SCAN's search was repeated with twice the effort and another seed. Of their 50 lowest barriers, 37 stayed within 0.05 eV. The rest moved by a median of 24%, and three several-fold, mostly as the defect began in another form. At the full cutoff and with opposite finite differences, 12 hops' r²SCAN prefactors moved by 0.08 of a decade (root mean square; 20%), but the harmonic approximation itself wasn't tested. Converged again in cells eight times as large, in r²SCAN at the lower cutoff, 61 barriers moved by 0.10 eV (root mean square; 12% of their mean), and most where the defect rearranges the film widely. Nine more had saddles whose filled level lay over r²SCAN's conduction edge or within 0.3 eV of it, and at least four of those ionised. Even with their electrons kept at the defect, the nine fell by 25% on average (17% in HSE06 at those structures), and two by over 75%. ", "lab_check": "Nothing that this method gives for defects in this film has been checked against measurements. Against six measured amorphous oxides with Sn or Mg, HSE06's gaps were on average 31% too narrow, and HISS's and DD-PBE0's 12 and 15% off (root mean squares). What follows is of the same method in oxides of In, Ga and Zn alone. We found no measurement of single hops in a film, or of H⁻'s, so only H⁺'s long-range diffusion was tested. For H⁺ in crystalline In₂O₃, HSE06's diffusivity at 450 °C was 6 times the measured one, within our bar of 30 times, but its activation energy was 44% (0.21 eV) too high, which misses our bar of 25%. In amorphous InGaZnO₄, HSE06's diffusivity (a geometric mean of eight cells) was off from four measured ones by a factor of 12 (from the logarithms' root mean square), within the bar of 30, being about 12 times too low at 100 °C and 19 times too high at 400. Its activation energy was 54% (0.44 eV) over the slope through those four, which misses the bar of 25%, and the other methods' were 46 to 68% over. The search was widened after the first comparison, in which HSE06 had a factor of 14 and 61%. The four are from one study, by way of a later paper's figure, of films rich in H whose ratio we took to be 1:1:1, and don't lie on one line: deuterium's slope up to 200 °C is 0.89 eV, and H's from 300 °C is 1.29. In crystalline ZnO, where we set no bar as measured slopes disagree, HSE06's diffusivity at 300 °C was about 85 times two measured ones, which traps may lower. Models of films' anneals and transistors' drift that were built on like calculations have missed their tests against measurements.", "cell": {"atoms": "In50 Ti10 O95", "side_Å": 12.55, "film's_density_g/cm³": 6.37}, "site": "cell 3, site 118, an O that was chosen at random, apart from its cell's others", "charges": [{"charge": "+1", "start": {"hydrogen_is": "a hydroxyl", "hydrogen": [{"nearest_O_Å": 1.026, "next_O_Å": 1.46, "between_those_O_Å": 2.48, "nearest_O's_metals": "Ti at 2.00 Å (6 O), Ti at 2.13 Å (6 O), In at 2.42 Å (6 O)", "Bader_charge_e": 0.61}]}, "search": "29 relaxations at neighbouring places, 89 NEBs and 112 saddles", "hops": [{"hop": "the proton moves to another O", "saddles_on_the_way": 1, "at_the_highest": "H turns on its O", "H_moves_Å": [2.84], "film's_change": {"furthest_move": "O by 0.59 Å", "move_over_0.5_Å": "1 O", "bonds_broken": "1 Ti–O", "bonds_made": "1 In–O"}, "saddle": {"its_unstable_mode_moves_most": "H", "hydrogen": [{"nearest_O_Å": 0.962, "next_O_Å": 2.11, "between_those_O_Å": 2.7, "nearest_O's_metals": "In at 2.10 Å (6 O), In at 2.18 Å (6 O)", "Bader_charge_e": 0.58}], "atoms_within_3.5_Å_of_the_moving_H_xyz": "H 0.00 0.00 0.00; O 0.58 -0.44 0.63; O -0.07 2.11 -0.01; O 0.12 0.33 -2.10; O -2.21 -0.48 0.65; In 2.17 0.93 0.44; In -1.82 -0.57 -1.46; In 1.63 -2.34 0.53; O 1.88 -1.69 -1.68; In -0.50 2.39 -2.11; O -0.98 -2.41 -2.03; In -1.49 -1.99 2.23; O -2.36 1.41 -1.96; O 0.60 -2.36 2.44; In -2.34 1.23 2.25; O 3.00 -0.95 1.47", "imaginary_wavenumber_cm⁻¹": 317}, "end": {"hydrogen_is": "a hydroxyl", "hydrogen": [{"nearest_O_Å": 0.966, "next_O_Å": 2.32, "between_those_O_Å": 2.73, "nearest_O's_metals": "In at 2.16 Å (6 O), In at 2.17 Å (5 O), In at 2.25 Å (6 O)", "Bader_charge_e": 0.57}]}, "end_over_the_start_eV": {"r²SCAN": -0.09, "HSE06": -0.02, "DD-PBE0": -0.03, "HISS": -0.03, "HSE06, relaxed": -0.03}, "barrier_eV": {"r²SCAN": 0.53, "HSE06": 0.6, "DD-PBE0": 0.6, "HISS": 0.66, "HSE06, relaxed": 0.6}, "barrier's_range_across_methods": {"eV": 0.13, "percent_of_their_mean": 22}, "zero-point_change_eV": -0.03, "rates": {"100 °C": {"prefactor_THz": 240.0, "log10_of_the_rate_per_second": {"r²SCAN": 7.2, "HSE06": 6.2, "DD-PBE0": 6.3, "HISS": 5.5, "HSE06, relaxed": 6.3}, "range_in_decades": 1.7, "H's_rate_over_D's": 1.1}, "250 °C": {"prefactor_THz": 270.0, "log10_of_the_rate_per_second": {"r²SCAN": 9.3, "HSE06": 8.6, "DD-PBE0": 8.7, "HISS": 8.1, "HSE06, relaxed": 8.6}, "range_in_decades": 1.2, "H's_rate_over_D's": 1.1}, "400 °C": {"prefactor_THz": 310.0, "log10_of_the_rate_per_second": {"r²SCAN": 10.5, "HSE06": 10.0, "DD-PBE0": 10.0, "HISS": 9.6, "HSE06, relaxed": 10.0}, "range_in_decades": 1.0, "H's_rate_over_D's": 1.1}}}, {"hop": "the proton moves to another O", "saddles_on_the_way": 4, "at_the_highest": "H turns on its O", "H_moves_Å": [3.0], "film's_change": {"furthest_move": "O by 0.65 Å", "move_over_0.5_Å": "1 O", "bonds_broken": "1 Ti–O", "bonds_made": "1 In–O"}, "saddle": {"its_unstable_mode_moves_most": "H", "hydrogen": [{"nearest_O_Å": 0.975, "next_O_Å": 1.57, "between_those_O_Å": 2.54, "nearest_O's_metals": "Ti at 1.95 Å (6 O), In at 2.20 Å (6 O)", "Bader_charge_e": 0.59}], "atoms_within_3.5_Å_of_the_moving_H_xyz": "H 0.00 0.00 0.00; O 0.47 0.18 0.84; O -0.45 -0.20 -1.50; Ti -0.55 1.62 -1.53; In -1.19 -1.95 -0.23; Ti 2.16 0.97 0.25; O -2.68 -0.38 0.30; O 1.22 2.17 -1.10; O -1.23 2.46 -0.08; O 2.42 -0.59 -1.17; In -0.13 -0.51 2.84; O -0.79 -2.20 1.86; O 2.89 -0.39 1.33; O -1.23 1.29 2.69; In -2.69 1.54 1.28; O 2.19 2.25 1.52", "imaginary_wavenumber_cm⁻¹": 141}, "end": {"hydrogen_is": "a hydroxyl", "hydrogen": [{"nearest_O_Å": 0.971, "next_O_Å": 2.08, "between_those_O_Å": 2.53, "nearest_O's_metals": "Ti at 2.07 Å (5 O), Ti at 2.09 Å (6 O), In at 2.17 Å (6 O)", "Bader_charge_e": 0.58}]}, "end_over_the_start_eV": {"r²SCAN": 0.4, "HSE06": 0.43, "DD-PBE0": 0.42, "HISS": 0.45, "HSE06, relaxed": 0.42}, "barrier_eV": {"r²SCAN": 0.63, "HSE06": 0.61, "DD-PBE0": 0.61, "HISS": 0.62, "HSE06, relaxed": 0.61}, "barrier's_range_across_methods": {"eV": 0.02, "percent_of_their_mean": 3}, "zero-point_change_eV": -0.02, "other_saddles_that_slow_it": [{"over_r²SCAN's_highest_eV": {"r²SCAN": -0.04, "HSE06": -0.01, "DD-PBE0": -0.01, "HISS": 0.02}, "imaginary_wavenumber_cm⁻¹": 767, "zero-point_change_eV": -0.1, "prefactor_THz": {"100 °C": 270.0, "250 °C": 120.0, "400 °C": 86.0}}, {"over_r²SCAN's_highest_eV": {"r²SCAN": -0.06, "HSE06": -0.04, "DD-PBE0": -0.04, "HISS": -0.04}, "imaginary_wavenumber_cm⁻¹": 111, "zero-point_change_eV": 0.0, "prefactor_THz": {"100 °C": 5.8, "250 °C": 7.9, "400 °C": 9.6}}], "rates": {"100 °C": {"prefactor_THz": 41.0, "log10_of_the_rate_per_second": {"r²SCAN": 4.8, "HSE06": 4.9, "DD-PBE0": 4.9, "HISS": 4.7, "HSE06, relaxed": 4.8}, "range_in_decades": 0.1, "H's_rate_over_D's": 0.9}, "250 °C": {"prefactor_THz": 47.0, "log10_of_the_rate_per_second": {"r²SCAN": 7.2, "HSE06": 7.2, "DD-PBE0": 7.2, "HISS": 7.1, "HSE06, relaxed": 7.2}, "range_in_decades": 0.1, "H's_rate_over_D's": 1.0}, "400 °C": {"prefactor_THz": 53.0, "log10_of_the_rate_per_second": {"r²SCAN": 8.5, "HSE06": 8.5, "DD-PBE0": 8.5, "HISS": 8.4, "HSE06, relaxed": 8.5}, "range_in_decades": 0.1, "H's_rate_over_D's": 1.0}}, "notes": ["Its rates, and H's over D's (in r²SCAN), count the other saddles given too, while the barrier and the prefactor beside them are those of r²SCAN's highest alone. A height over it is from single points at both saddles, as the search left them, with spin tested only at a narrow gap. Relaxed HSE06 takes HSE06's."]}, {"hop": "the proton moves to another O", "saddles_on_the_way": 1, "H_moves_Å": [2.32], "film's_change": {"furthest_move": "O by 0.34 Å"}, "saddle": {"its_unstable_mode_moves_most": "H", "hydrogen": [{"nearest_O_Å": 1.146, "next_O_Å": 1.29, "between_those_O_Å": 2.39, "nearest_O's_metals": "Ti at 1.91 Å (6 O), In at 2.20 Å (6 O), In at 2.32 Å (5 O)", "Bader_charge_e": 0.6}], "atoms_within_3.5_Å_of_the_moving_H_xyz": "H 0.00 0.00 0.00; O -0.30 0.47 -1.00; O -0.14 -0.48 1.19; In -2.09 -0.51 0.12; O 1.21 -1.69 -0.73; In 1.33 0.99 1.62; Ti 0.49 -0.55 -2.41; O -0.76 2.15 1.17; In -1.21 2.47 -0.95; O -1.67 -2.32 -0.82; In 0.87 -2.28 1.71; O 2.15 0.28 -2.19; O 1.76 2.55 0.33; O 3.08 0.27 0.41; Ti 2.94 -1.05 -0.85; O -2.92 1.26 -0.65", "imaginary_wavenumber_cm⁻¹": 643}, "end": {"hydrogen_is": "a hydroxyl", "hydrogen": [{"nearest_O_Å": 0.975, "next_O_Å": 1.94, "between_those_O_Å": 2.86, "nearest_O's_metals": "Ti at 1.99 Å (6 O), In at 2.20 Å (6 O), In at 2.29 Å (6 O)", "Bader_charge_e": 0.58}]}, "end_over_the_start_eV": {"r²SCAN": 0.36, "HSE06": 0.38, "DD-PBE0": 0.38, "HISS": 0.39, "HSE06, relaxed": 0.37}, "barrier_eV": {"r²SCAN": 0.66, "HSE06": 0.74, "DD-PBE0": 0.73, "HISS": 0.82, "HSE06, relaxed": 0.74}, "barrier's_range_across_methods": {"eV": 0.16, "percent_of_their_mean": 21}, "zero-point_change_eV": -0.12, "rates": {"100 °C": {"prefactor_THz": 1200.0, "log10_of_the_rate_per_second": {"r²SCAN": 6.1, "HSE06": 5.1, "DD-PBE0": 5.2, "HISS": 4.0, "HSE06, relaxed": 5.1}, "range_in_decades": 2.1, "H's_rate_over_D's": 2.7}, "250 °C": {"prefactor_THz": 520.0, "log10_of_the_rate_per_second": {"r²SCAN": 8.3, "HSE06": 7.6, "DD-PBE0": 7.6, "HISS": 6.8, "HSE06, relaxed": 7.6}, "range_in_decades": 1.5, "H's_rate_over_D's": 2.0}, "400 °C": {"prefactor_THz": 350.0, "log10_of_the_rate_per_second": {"r²SCAN": 9.6, "HSE06": 9.0, "DD-PBE0": 9.0, "HISS": 8.4, "HSE06, relaxed": 9.0}, "range_in_decades": 1.2, "H's_rate_over_D's": 1.7}}}], "notes": ["It also shifts to and from a neighbouring place, over less than 0.2 eV and with too low a barrier back to count as a hop."]}, {"charge": "−1", "start": {"hydrogen_is": "H on metal", "hydrogen": [{"nearest_O_Å": 2.378, "its_metals": "Ti at 1.86 Å (5 O)", "Bader_charge_e": -0.52}]}, "search": "22 relaxations at neighbouring places, 13 NEBs and 17 saddles", "ionising": "It can give electrons to the conduction band, as it becomes a hydroxyl. In r²SCAN the lowest such way found has its top 0.98 eV over the start. That is only an upper bound, and has no rate, since the band lies well over its true edge at this k-point.", "hops": [{"hop": "H moves among the metals", "saddles_on_the_way": 2, "H_moves_Å": [3.9], "film's_change": {"furthest_move": "O by 0.83 Å", "move_over_0.5_Å": "2 O", "bonds_made": "1 In–O"}, "saddle": {"its_unstable_mode_moves_most": "H", "hydrogen": [{"nearest_O_Å": 1.807, "its_metals": "In at 1.69 Å (5 O)", "Bader_charge_e": -0.2}], "atoms_within_3.5_Å_of_the_moving_H_xyz": "H 0.00 0.00 0.00; In 1.04 -1.29 0.38; O -1.67 0.41 -0.54; O 1.35 -0.67 -2.09; O 0.71 -0.88 2.52; O 2.16 1.27 1.42; O -0.47 2.30 1.68; In 1.12 2.72 0.25; In -2.87 -0.80 0.57; In -2.11 2.30 0.38; O -1.74 -2.69 0.46; In 0.59 1.03 3.05; O 1.72 1.99 -1.96; O 3.14 -1.11 0.25; In -2.36 0.60 -2.47; O 0.71 -3.34 -0.67", "imaginary_wavenumber_cm⁻¹": 249}, "end": {"hydrogen_is": "H on metal", "hydrogen": [{"nearest_O_Å": 2.545, "its_metals": "In at 1.81 Å (5 O), In at 2.03 Å (5 O)", "Bader_charge_e": -0.44}]}, "end_over_the_start_eV": {"r²SCAN": -0.4, "HSE06": -0.36, "DD-PBE0": -0.36, "HISS": -0.37, "HSE06, relaxed": -0.34}, "barrier_eV": {"r²SCAN": 0.98, "HSE06": 0.86, "DD-PBE0": 0.88, "HISS": 0.85, "HSE06, relaxed": 0.86}, "barrier's_range_across_methods": {"eV": 0.12, "percent_of_their_mean": 14}, "zero-point_change_eV": 0.03, "rates": {"100 °C": {"prefactor_THz": 1.3, "log10_of_the_rate_per_second": {"r²SCAN": -1.1, "HSE06": 0.5, "DD-PBE0": 0.2, "HISS": 0.6, "HSE06, relaxed": 0.5}, "range_in_decades": 1.7, "H's_rate_over_D's": 1.2}, "250 °C": {"prefactor_THz": 1.7, "log10_of_the_rate_per_second": {"r²SCAN": 2.8, "HSE06": 3.9, "DD-PBE0": 3.7, "HISS": 4.0, "HSE06, relaxed": 3.9}, "range_in_decades": 1.2, "H's_rate_over_D's": 1.2}, "400 °C": {"prefactor_THz": 1.9, "log10_of_the_rate_per_second": {"r²SCAN": 5.0, "HSE06": 5.8, "DD-PBE0": 5.7, "HISS": 5.9, "HSE06, relaxed": 5.8}, "range_in_decades": 0.9, "H's_rate_over_D's": 1.2}}}, {"hop": "H moves among the metals", "saddles_on_the_way": 2, "H_moves_Å": [3.46], "film's_change": {"furthest_move": "O by 0.85 Å", "move_over_0.5_Å": "2 O", "bonds_broken": "1 In–O", "bonds_made": "1 In–O and 1 Ti–O"}, "saddle": {"its_unstable_mode_moves_most": "H", "hydrogen": [{"nearest_O_Å": 2.051, "its_metals": "Ti at 1.80 Å (5 O), Ti at 1.89 Å (6 O)", "Bader_charge_e": -0.43}], "atoms_within_3.5_Å_of_the_moving_H_xyz": "H 0.00 0.00 0.00; Ti -1.02 -0.60 -1.36; Ti 1.24 -1.39 0.30; O -2.01 0.40 -0.11; O 0.93 -0.88 -1.62; O 1.51 -0.05 1.59; O -0.29 -2.26 0.83; In 0.82 2.60 -0.41; In -0.27 0.64 2.69; O 0.21 2.32 1.55; O -1.33 -2.40 -1.56; O -1.76 -0.79 2.73; O -0.72 -0.28 -3.34; O 3.32 -0.88 -0.38", "imaginary_wavenumber_cm⁻¹": 264}, "end": {"hydrogen_is": "H on metal", "hydrogen": [{"nearest_O_Å": 2.081, "its_metals": "Ti at 1.75 Å (6 O), Ti at 1.76 Å (5 O)", "Bader_charge_e": -0.4}]}, "end_over_the_start_eV": {"r²SCAN": 0.89, "HSE06": 0.92, "DD-PBE0": 0.92, "HISS": 1.0, "HSE06, relaxed": 0.93}, "barrier_eV": {"r²SCAN": 1.57, "HSE06": 1.61, "DD-PBE0": 1.62, "HISS": 1.7, "HSE06, relaxed": 1.61}, "barrier's_range_across_methods": {"eV": 0.13, "percent_of_their_mean": 8}, "zero-point_change_eV": 0.02, "rates": {"100 °C": {"prefactor_THz": 0.65, "log10_of_the_rate_per_second": {"r²SCAN": -9.4, "HSE06": -9.9, "DD-PBE0": -10.0, "HISS": -11.1, "HSE06, relaxed": -10.0}, "range_in_decades": 1.7, "H's_rate_over_D's": 0.9}, "250 °C": {"prefactor_THz": 0.81, "log10_of_the_rate_per_second": {"r²SCAN": -3.2, "HSE06": -3.6, "DD-PBE0": -3.7, "HISS": -4.4, "HSE06, relaxed": -3.6}, "range_in_decades": 1.2, "H's_rate_over_D's": 1.0}, "400 °C": {"prefactor_THz": 0.89, "log10_of_the_rate_per_second": {"r²SCAN": 0.2, "HSE06": -0.1, "DD-PBE0": -0.2, "HISS": -0.8, "HSE06, relaxed": -0.1}, "range_in_decades": 0.9, "H's_rate_over_D's": 1.0}}}]}], "note_on_the_runs": "A run of rough relaxations has up to four, with the time of all and the steps of the longest.", "run_times": ["rough r²SCAN relaxations of a search, in our DFT code, 15 runs (156 atoms): 176 to 858 s each on 4 vCPUs (AMD EPYC, Intel Xeon).", "rough r²SCAN bands, with their saddles and descents, in our DFT code, 102 runs (156 atoms): 192 to 9,462 s each on 4 vCPUs (AMD EPYC, Intel Xeon).", "r²SCAN saddle search and single point, in our DFT code, 6 runs (156 atoms): 323 to 1,309 s each on 8 vCPUs (AMD EPYC, Intel Xeon).", "single points in HSE06, DD-PBE0, HISS, with the search for lower states, in our DFT code, 10 runs (156 atoms): 40 to 61 s each on one H100.", "HSE06 saddle search and single point, in our DFT code, 5 runs (156 atoms): 29 to 38 s each on one H100.", "r²SCAN relaxation and single point, in our DFT code, 5 runs (156 atoms): 302 to 690 s each on 8 vCPUs (AMD EPYC, Intel Xeon).", "HSE06 relaxation and single point, in our DFT code, 5 runs (156 atoms): 23 to 26 s each on one H100.", "the whole cell's rough r²SCAN force constants, by finite differences, in our DFT code, 9 runs (156 atoms): 149 to 175 s each on one H100.", "single points in r²SCAN, HSE06, DD-PBE0, HISS, with the search for lower states, in our DFT code, 3 runs (156 atoms): 45 to 70 s each on one H100."]}